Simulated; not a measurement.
{"fragment": "Ti(CH3CH(CH3)O)(NH3)", "formula": "TiC3H10NO", "face": "TiN(100)", "about": "Part of a network of reactions for the thermal atomic layer deposition of TiN on itself. The slab was cut from the crystal at rev-vdW-DF2's lattice (a = 4.230 Å), and is 6.4 Å thick, with its lowest 50% of atoms held and N and Ti outermost. In rev-vdW-DF2 it had the lowest surface energy of 6 endings with the film's own formula, of 6 low-index faces that aren't polar, each in its smallest cell. In rev-vdW-DF2's tests of this slab with Cl, CO and an adatom, a finer k-mesh than the energies' moved an energy of adsorption by up to 0.03 eV (1.4%), a wider cell (where the site was the same) by 0.010 eV (0.5%), and more held layers by 0.12 eV (6.2%), where the percentages are of those energies' mean size. Its low work function can bring the program's warning of density in the vacuum, but 7.5 Å more vacuum moved the energies of NH₃, NH₂ and Br by under 0.001 eV (0.1% of their binding). Vibrations are taken on a rigid slab, so by the reduced mass the stretch of a bond to one of its N, other than H's, can be a quarter or more too low.", "method": "Plane-wave PAW DFT. rev-vdW-DF2 made the structures and vibrations, from starts that learned potentials proposed, and r²SCAN+rVV10, optB88-vdW and RPBE are single points on those structures. optB88-vdW is close kin to rev-vdW-DF2, so their agreement shows little, and RPBE has no dispersion, so it binds large fragments too weakly. A star marks what is adsorbed. Each fragment is alone in its cell on a clean face, where a film that grows is crowded and rough. Energies are electronic, with no zero-point energy unless they say so. The slab is Ti48N48, with its lowest 48 atoms held, in a cell of 1.07 nm² by 25 Å, with a dipole correction. Its k-mesh is 2×2 shifted for structures and 3×3 for energies, which are extrapolated from a Gaussian smearing of 0.2 eV. Each energy had a search for lower electronic states. rev-vdW-DF2's also tested for a magnet, and the other methods have spin only where it found one. Free molecules and solids were relaxed in rev-vdW-DF2 too, in cells and meshes of their own, and each method has one cutoff for them and the slab. Atoms count as bonded within 1.22 times the sum of their covalent radii plus 0.1 Å, and hollows of different stacking aren't told apart. Wavenumbers are with the slab held still, so by the reduced mass the stretch of a bond to one of its atoms is too low, by up to about half where that atom is much the lighter.", "search": "The learned potential PET-MAD relaxed 112 starts, which were made by docking it at random sites. It then tried 96 changes to the lowest. Another learned potential relaxed 144 more starts. DFT relaxed 5 of the proposed structures.", "known_errors": ["Against 9 binding energies of H, O and small molecules on Ru, Rh and Ir, derived from measurements, the mean absolute error was 0.33 eV (29% of the mean size) in rev-vdW-DF2, 0.49 (43%) in r²SCAN+rVV10, 0.33 (29%) in optB88-vdW and 0.29 (25%) in RPBE. In rev-vdW-DF2, all of them were too strong. RPBE's error is mostly that of NH₃ and two alkanes, which it binds too weakly or not at all. In rev-vdW-DF2, 7 differences between them of over 0.2 eV (0.61 on average) were 25% off, and 100% had the right sign. So rev-vdW-DF2 missed our pass mark (0.2 eV and 25%, with differences under 50% off and 85% right in sign). Trends between faces are barely tested. No measured case had a halogen, a precursor or a large ligand, or was on Mo or a compound.", "In all 26 whole reactions that were checked against tabulated enthalpies (of metal halides, carbonyls and RuO₄), all four methods put the way from the gaseous precursor to the film too far uphill, by a mean 1.6 to 1.9 eV a molecule (47% to 57% of the mean size). Their spread doesn't show this error, and how it's shared among the steps is unknown.", "A random 75 early fragments were searched again, about three times as hard and from another seed. In rev-vdW-DF2 that found a state over 0.1 eV lower (3% of a mean formation energy) in 6 of them, by at most 0.8 eV. The larger ones among them had had about 50 to 65 starts on PET-MAD, where later ones have 112."], "formation_energy_eV": {"reaction": "Ti(solid) + 3 CH4(g) + H2O(g) + NH3(g) → Ti(CH3CH(CH3)O)(NH3)* + 3.5 H2(g)", "rev-vdW-DF2": 0.52, "r²SCAN+rVV10": 0.62, "optB88-vdW": 0.27, "RPBE": 2.45, "range": "2.18 eV, 226% of their mean size (0.35 eV without RPBE)", "signs": "agree"}, "in_rev-vdW-DF2": {"bonded": "Ti to 1 N and 4 Ti; O to 1 Ti", "bonds_to_the_slab_Å": {"Ti1–N(s)": [1.9], "Ti1–Ti(s)": [2.88, 2.89, 3.05, 3.06], "O12–Ti(s)": [2.17]}, "own_bonds_Å": {"C2–C6": 1.52, "C6–C8": 1.52, "Ti1–O12": 1.91, "C6–O12": 1.43, "Ti1–N13": 2.21}, "bader_charge_e": 0.37, "bader_charges_e": {"Ti1": 1.13, "C2": 0.0, "C6": 0.53, "C8": 0.02, "O12": -1.18, "N13": -1.17}, "work_function_eV": {"clean": 3.17, "with_it": 2.29}, "d_band_centre_of_the_bonded_atoms_when_clean_eV": 0.79, "largest_move_of_a_slab_atom_Å": 0.13, "wavenumbers_cm-1": "43 52 54 68 89 107 132 151 171 187 232 272 291 334 382 397 461 494 511 540 827 893 910 949 1103 1116 1142 1146 1289 1303 1332 1349 1420 1429 1436 1451 1552 1561 2829 2905 2926 2971 2996 3001 3005 3186 3306 3358", "structure_Å": "Ti1 0.00 0.00 1.90; C2 0.73 2.25 4.19; H3 0.09 1.54 4.74; H4 1.62 1.71 3.82; H5 1.07 3.02 4.90; C6 -0.04 2.86 3.03; H7 0.64 3.56 2.49; C8 -1.27 3.63 3.48; H9 -1.97 2.95 3.99; H10 -0.99 4.44 4.18; H11 -1.78 4.08 2.62; O12 -0.42 1.85 2.11; N13 0.89 -1.72 2.97; H14 0.31 -2.57 2.96; H15 1.21 -1.56 3.93; H16 1.73 -1.91 2.38; Ti(s) -0.54 2.06 -0.05; Ti(s) 2.05 0.36 -0.09; Ti(s) -2.26 -0.53 -0.09; Ti(s) 0.31 -2.24 -0.16; N(s) -0.10 -0.10 0.01"}, "run_times": ["a search for a fragment's poses with the learned potential PET-MAD (112 atoms): 656 s on 16 vCPUs (AMD EPYC).", "relaxations with a learned potential, and not DFT (112 atoms): 36 s on one shared H100.", "rev-vdW-DF2 relaxation of a slab, 6 runs (96 to 112 atoms): 72 to 634 s each on 16 vCPUs (AMD EPYC, Intel Xeon).", "rev-vdW-DF2 single point on a slab, with a search for lower electronic states, 3 runs (96 to 112 atoms): 53 to 734 s each on 16 vCPUs (AMD EPYC, Intel Xeon).", "r²SCAN+rVV10 single point on a slab, with a search for lower electronic states, 2 runs (96 to 112 atoms): 141 to 486 s each on 16 vCPUs (AMD EPYC, Intel Xeon).", "optB88-vdW single point on a slab, with a search for lower electronic states, 2 runs (96 to 112 atoms): 53 to 248 s each on 16 vCPUs (AMD EPYC, Intel Xeon).", "RPBE single point on a slab, with a search for lower electronic states, 2 runs (96 to 112 atoms): 104 to 125 s each on 16 vCPUs (AMD EPYC, Intel Xeon).", "rev-vdW-DF2 force constants of an adsorbate by finite differences in the DFT code, 3 runs (112 atoms): 411 to 1,795 s each on 16 vCPUs (AMD EPYC, Intel Xeon)."]}